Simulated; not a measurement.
{"formula": "LaBO3", "space_group": "Cmcm", "property": "effective masses", "method": {"name": "r²SCAN without spin–orbit coupling or phonons, as the bare bands' conductivity masses, averaged over each edge's carriers at 300 K", "program": "The DFT code and BoltzTraP2 26.3.1"}, "notes": ["A carrier's mass is the harmonic mean over directions.", "The distance to the next band is the least at one k-point, among the states within 0.1 eV of the edge.", "Coordinates of k are in the reciprocal axes of the conventional cell.", "The remaining notes are on the crystal's structure and ground state.", "The gap in r²SCAN is typically 20 to 30% too narrow, by our tests."], "caution": "Some of these results are doubtful; see the notes after them.", "structure": {"cell": {"a": 11.957, "b": 6.905, "c": 9.17}, "sites": [["La", "4a", 0, 0, 0], ["La", "8e", 0.3287, 0, 0], ["B", "4c", 0, 0.4323, 0.25], ["B", "8g", 0.1155, 0.7805, 0.25], ["O", "4c", 0, 0.869, 0.25], ["O", "8f", 0, 0.3244, 0.114], ["O", "8g", 0.1028, 0.5628, 0.25], ["O", "16h", 0.1702, 0.1637, 0.6147]], "relaxed_in": "r²SCAN", "starting_structure": "a calculated one from the Alexandria database"}, "values": {"electron_mass_mₑ": 4.3, "electron_masses_by_direction_mₑ": {"along c": 2.2, "along a": 6.5, "along b": 10}, "electron_density_of_states_mass_mₑ": 7.5, "effective_density_of_conduction_states_at_300_K_per_cm3": 5.2e+20, "conduction_bottom_at": "near k = (0, 0.65, 0)", "distance_to_the_next_conduction_band_eV": 0.0, "hole_mass_mₑ": 2.7, "hole_masses_by_direction_mₑ": {"along c": 1.4, "along b": 3.4, "along a": 14}, "hole_density_of_states_mass_mₑ": 3.3, "effective_density_of_valence_states_at_300_K_per_cm3": 1.5e+20, "valence_top_at": "zone-boundary point k = (1, 0, 0)", "distance_to_the_next_valence_band_eV": 0.09}, "ground_state": {"method": "r²SCAN", "program": "dft", "energy_above_hull_meV_per_atom": 27, "magnetic_order": "none"}, "notes_on_the_results": {"notes": ["HSE06 puts the conduction bottom at zone-boundary point k = (0.5, 0.5, 0), so the electrons' masses may differ from these.", "The remaining notes are on the crystal's structure and ground state.", "The crystal lies 27 meV per atom above another structure of this formula, a measured one (COD 2208746) in space group Pnma."], "on_the_method": {"known_error": "We have no test on bands as narrow as its electrons', whose masses depend strongly on the functional, and whose real carriers often hop as small polarons, while in our tests the holes' masses of nine semiconductors were 13% off HSE06's."}}, "run_times": {"this_property": ["r²SCAN single point with band energies, 5 runs (30 atoms, 36 k-points): from 10 s (bands at 34 k-points) to 53 s (bands at 320 k-points) on 16 vCPUs (AMD EPYC), summing to 2.8 min.", "BoltzTraP2, band interpolation and Boltzmann transport (30 atoms, 15 bands, 449 irreducible k-points): 7 s on 4 vCPUs (AMD EPYC).", "Together these used 44 vCPU-minutes."]}}